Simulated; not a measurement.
{"formula": "ErCl3", "space_group": "C2/m", "property": "relaxed structure and ground state", "method": {"name": "RPBE", "program": "our DFT code", "in_general": "The crystal is relaxed with density functional theory in our DFT code, a plane-wave PAW code, using RPBE, a GGA functional, with spin. DFT starts from a learned potential's guess (PET-MAD or PET-OMat) where that lies near the starting structure, and from the starting structure too where the guess goes far. A few collinear magnetic orders are tried wherever a moment survives, and the relaxation keeps the starting symmetry unless such an order lowers it. All this is at 0 K, for perfectly ordered crystals, without zero-point energy, spin–orbit coupling, a Hubbard U or long-range dispersion forces.", "caveats": ["Holding 4f in the core can leave false steps in formation energy against La and Lu, which keep it in the valence. We haven't measured them in RPBE. A frozen 4f shell overstates the lanthanides' contraction. In our r²SCAN tests against measured cells, insulators' volumes were typically 2% too large with Pr or Nd and 1 to 2% too small with Dy to Tm, against 0.5% too large with Y, La or Lu.", "Our PAW files hold the 4f electrons of Er in the core, as those of a trivalent ion, so its 4f moments and levels are left out unless a method treats that shell by name."]}, "notes": ["Er is calculated as trivalent, with its 4f electrons held in the core, so their moment and levels are left out. Its PAW file is pslibrary's, regenerated by Quantum ESPRESSO 7.5's atomic code with an added f projector that was set by agreement with VASP.", "Holding 4f in the core can leave false steps in formation energy against La and Lu, which keep it in the valence. We haven't measured them in RPBE. A frozen 4f shell overstates the lanthanides' contraction. In our r²SCAN tests against measured cells, insulators' volumes were typically 2% too large with Pr or Nd and 1 to 2% too small with Dy to Tm, against 0.5% too large with Y, La or Lu."], "caution": "Some of these results are doubtful; see the notes after them.", "values": {"volume_Å3_per_atom": 38.96, "density_g_per_cm3": 2.92, "formation_energy_eV_per_atom": -2.298, "band_gap_eV": 5.39, "least_direct_gap_eV": 5.42, "magnetic_order_without_4f_moments": "none"}, "structure": {"cell": {"a": 7.024, "b": 12.161, "c": 7.654, "beta": 107.58}, "sites": [["Er", "4g", 0, 0.1666, 0], ["Cl", "4i", 0.1889, 0, 0.2058], ["Cl", "8j", 0.2433, 0.1891, 0.7947]], "relaxed_in": "RPBE", "starting_structure": "a measured one from the Crystallography Open Database", "before_relaxation": {"space_group": "C2/m", "cell": {"a": 6.804, "b": 11.746, "c": 6.319, "beta": 110.85}, "sites": [["Er", "4g", 0, 0.1662, 0], ["Cl", "4i", 0.2199, 0, 0.2475], ["Cl", "8j", 0.2411, 0.1776, 0.7537]]}}, "measured": ["Measured at an unlisted temperature: a = 6.804 Å, b = 11.746 Å, c = 6.319 Å and β = 110.85° (European Physical Journal B, 2000; COD 6000034). The relaxed volume is 32.1% larger. In the measured cell, the relaxed fractional coordinates put every atom within 0.29 Å of its measured place."], "notes_on_the_results": {"notes": ["Relaxed ErCl₃: space group C2/m, 8 atoms in the primitive cell, 38.96 Å³ per atom, 2.92 g/cm³", "Neighbours: Er has 6 Cl at 2.66 Å [ErCl₆ octahedron, angles 81 to 98°]. Cl1 has 2 Er at 2.66 Å (99° apart). Cl2 has 2 Er at 2.66 Å (99° apart).", "The strongest bonds, judged by their lengths, form layers, and the shortest contact between those is Cl–Cl at 4.77 Å.", "DFT ends in this structure both from the starting structure and from a learned potential's guess.", "Formation energy: −2.298 eV per atom, from hcp Er (space group P6_3/mmc) and Cl₂ molecules.", "Magnetism: no moments survive from a start with parallel spins. Er's 4f moment is left out, since its 4f electrons are held in the core.", "Band gap (RPBE): 5.39 eV, indirect, from a point near k = (0, 0.56, 0) to the zone-boundary point k = (0, 1, 0). At their nearest, the two edges' k-points lie 0.23 Å⁻¹ apart. The least direct gap is 5.42 eV, at the zone-boundary point k = (0, 1, 0). Here k is in the reciprocal axes of the conventional cell."], "on_the_method": {"caveats": ["Its layers, chains or molecules are all but unbound in this functional, so its volume probably depends on where the relaxation stopped."]}}, "run_times": {"this_calculation": ["Our DFT code, RPBE single point, 2 runs (8 atoms, spin-polarised): 9 s (36 k-points) and 10 s (32 k-points) on 4 vCPUs (Intel Xeon).", "Our DFT code, RPBE relaxation, 5 runs (8 atoms): from 4 s (3×3×3 k-mesh, 2 steps) to 47 s (32 k-points, 14 steps) on 4 vCPUs, summing to 87 s.", "Our DFT code, RPBE relaxation (8 atoms, 135 k-points, 2 steps): 5 s on 16 vCPUs (AMD EPYC).", "Our DFT code, RPBE single point with band energies, 2 runs (8 atoms, 32 k-points): 5 s (bands at 43 k-points) and 7 s (bands at 78 k-points) on 4 vCPUs (AMD EPYC).", "Together these used 9.2 vCPU-minutes."]}}